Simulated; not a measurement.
{"formula": "Ba2SrWO6", "space_group": "R-3", "property": "point defect", "of": {"defect": "Nb on W's site"}, "method": {"name": "r²SCAN supercell at one k-point, searched from several starting structures in PBEsol, relaxed in VASP, given its energies by single points in our DFT code, corrected for its size, and set against HSE06's band edges", "program": "VASP 6.6.1 for the supercells' structures, with our DFT code for their energies, our DFT code for the band edges and the permittivity, and pydefect 0.10.1 for the correction", "known_error": "Twenty-four acceptors' levels were 0.26 eV from measured ones on average, and mostly too deep; formation energies were 0.5 eV off for Schottky and Frenkel pairs, nearly all in halides, and a like calculation of neutral oxygen vacancies was 0.8 eV off. All those tests but the oxygen vacancies' had VASP's energies for the supercells, and not our DFT code's. The cells weren't relaxed again in our DFT code, which would usually change the energies only slightly."}, "notes": ["Charges from +1 to −1 were calculated, in a supercell of 60 atoms whose images lie 10.4 Å apart. There, at one mean-value k-point, away from Γ, VASP relaxed twelve defect structures with PBEsol, and then, with r²SCAN, the best at each charge that the defect held. A relaxation stops, often at its first step in the second functional, once it is predicted to gain under 4 meV more in the first or 8 meV in the second, and that gain is counted. One that runs out of steps may have up to 50 meV left. The size correction (after Kumagai and Oba) uses a static permittivity of 21 to 43 by axis.", "Where Nb has a partly filled d or f shell, its levels are less sure, since r²SCAN misplaces such a shell.", "This Nb has no valence electron left to give once the defect's charge is −1, so at +1 the further holes are on the host's atoms. Only the nearest neighbours are listed, so longer bonds may be left out. In such a compound of W, HSE06's gap may be too wide as well as too narrow, and the levels' depths err with it. The edges' error also passes into the formation energies of charged states, and of those with a shallow or localised carrier.", "The remaining notes are on the crystal's structure and ground state.", "In a wide-gap oxide of Ti, V, Nb, Ta, Mo or W, the gap in r²SCAN is typically 0 to 15% below the measured edge of absorption, by our tests."], "caution": "Some of these results are doubtful; see the notes after them.", "values": {"host_band_gap_eV": 4.44, "stable_charges": [-1], "further_charges_may_be_stable": true, "transition_levels": [], "formation_energy_with_fermi_level_at_valence_band_top_eV": {"-1": 2.18}, "formation_energy_with_fermi_level_in_mid_gap_eV": -0.04, "growth_for_these_energies": {"favours_the_defect": "most", "chemical_potentials_from_elements_at_0_K_eV": {"Nb": -9.81, "W": -9.55}, "in_equilibrium_with": ["O₂ gas at 1000 K and 1 bar", "solid SrO from the Materials Project", "solid Ba₆Nb₂O₁₁ (structure by analogy)", "solid Ba₃SrNb₂O₉ from the Materials Project"]}}, "structure": {"cell": {"a": 6.125, "c": 14.634}, "sites": [["Ba", "6c", 0, 0, 0.2525], ["Sr", "3a", 0, 0, 0], ["W", "3b", 0, 0, 0.5], ["O", "18f", 0.0444, 0.4612, 0.2426]], "relaxed_in": "r²SCAN", "starting_structure": "a calculated one from the Materials Project"}, "ground_state": {"method": "r²SCAN", "program": "our DFT code", "energy_above_hull_meV_per_atom": 0, "magnetic_order": "none"}, "notes_on_the_results": {"notes": ["Aligned by the mean electrostatic potential, HSE06's valence-band top lies 0.72 eV below r²SCAN's, and its conduction-band bottom 0.36 eV above r²SCAN's, whose gap is 3.36 eV with the supercell's settings. These values leave out spin–orbit coupling, which narrows the ground state's gap by 0.02 eV. Unless it is said below, a deep level stays put while those edges move, so its depth changes by that edge's shift.", "The formation energies and levels are from single points in our DFT code with r²SCAN, at the same k-point, on the structures that VASP relaxed: the perfect cell's and the defect's at charges of +1, 0 and −1. The elements' energies are our DFT code's too, as the chemical potentials are. The structures, the spins, the orbitals that decide which states count and the relaxation that follows a capture are VASP's. So are r²SCAN's own gap and band edges above.", "At a charge of −1, it has 6 O at 2.02 Å, where W had 6 O at 1.93 Å. At a charge of +1, it has 6 O at 1.89 to 2.20 Å, where W had 6 O at 1.93 Å, and one O atom has moved 1.0 Å off its site, and two O have formed a bond of 1.49 Å.", "The following capture's numbers are only for information, and aren't settled, since the energy of one of its two charges isn't. At a charge of 0 the defect can capture an electron from the conduction-band bottom, which frees 3.35 eV. The atoms then move, by 5.9 amu^½ Å in mass-weighted distance, and give 1.61 eV to phonons, so the emission peaks at 1.73 eV. Of that relaxation, 0.39 eV is the correction for the cell's size, mostly for the ions' polarisation beyond it. The motion and its forces are only those within the cell. By the forces that set off that motion, the phonons' mean energy is 46 meV, and so the Huang–Rhys factor is 35. That makes the band 0.64 eV wide at half its height in the cold, and 0.76 eV at 300 K. The two states' parabolas cross 0.46 eV up, which is the classical barrier to capture without light. Any error in HSE06's gap passes into these energies. This capture is at the level (0/−1), 1.09 eV above the valence-band top and 3.35 eV below the conduction-band bottom. That isn't among the levels above, since the state at a charge of 0 misses being stable by 0.21 eV where it comes nearest. In that state, with one unpaired electron and 88% of the atoms' spin on two O, it has 6 O at 1.94 to 2.09 Å, where W had 6 O at 1.93 Å.", "At a charge of +1, but for the move of the valence-band top to HSE06's, holes are bound hardly more deeply than in the perfect crystal, if at all, and may lie on the host. So that charge isn't counted. Whether a charge more positive than −1 is stable isn't known, since that turns on an energy that this method can't give.", "These numbers aren't settled, and are only for information. With the Fermi level at the valence-band top, the formation energy came out at −0.42 eV at a charge of +1 and 1.08 eV at 0. Counted from the valence-band top, the runs put the level (+1/−1) at 1.30 eV.", "O₂ is taken as no richer than at 1000 K and 1 bar, and all else is at 0 K. With the Fermi level less than 2.26 eV below the conduction-band bottom its energy is below zero, so it would form until it had pushed the Fermi level back.", "Another form of this crystal is 1 meV per atom lower, so this one may be unstable to a distortion that this supercell can't hold."]}, "run_times": {"this_property": ["Our DFT code, r²SCAN single point (10 atoms, 4×4×4 k-mesh): 7 s on 4 vCPUs (AMD EPYC).", "Our DFT code, HSE06 single point with band energies (10 atoms, 3×3×3 k-mesh, bands at 2 k-points): 21 s on 16 vCPUs (AMD EPYC).", "Our DFT code, r²SCAN single point with band energies (10 atoms, 5×5×5 k-mesh, bands at 4 k-points): 6 s on 4 vCPUs (AMD EPYC).", "Our DFT code, r²SCAN DFPT Γ-point phonons, permittivity and Born charges with their ground state (10 atoms, 4×4×4 k-mesh, further k-points of its own for the field's response): 17 s on 16 vCPUs (AMD EPYC).", "pydefect, finite-size charge corrections, 13 runs: 2 to 3 s each on 4 vCPUs, summing to 32 s.", "Our DFT code, r²SCAN single point, 4 runs (60 atoms, 1 k-point): from 27 s to 50 s (spin-polarised) on 4 vCPUs (Intel Xeon), summing to 2.4 min.", "Its runs, timed or not, include those on the perfect crystal, and any on an element, but not those behind its hull of competing phases."]}}